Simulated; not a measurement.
{"formula": "K4Ni3F10", "space_group": "I4/mmm", "property": "band gap", "method": {"name": "HSE06, without phonons or spin–orbit coupling", "program": "dft", "known_error": "In our tests on 44 magnetic insulators of 3d metals, HSE06 missed the measured gap, mostly an edge of absorption, by 0.7 eV on average, and was usually too wide."}, "notes": ["Whether the gap is direct is judged in the zone of the magnetic cell, which is twice as large as the crystal's primitive cell and folds its bands.", "Excitations within a partly filled d shell can absorb light far below this gap.", "The remaining notes are on the crystal's structure and ground state.", "r²SCAN+U can choose the wrong magnetic order, or give one to a crystal that really has none."], "values": {"band_gap_eV": 6.23, "gap_type": "indirect, but nearly direct", "least_direct_gap_eV": 6.25, "sizes_of_the_largest_moments_within_atomic_spheres_μB": {"Ni": 1.75}}, "structure": {"cell": {"a": 4.015, "c": 29.055}, "sites": [["K", "4e", 0, 0, 0.2975], ["K", "4e", 0, 0, 0.4315], ["Ni", "2a", 0, 0, 0], ["Ni", "4e", 0, 0, 0.1387], ["F", "4c", 0, 0.5, 0], ["F", "4e", 0, 0, 0.0691], ["F", "4e", 0, 0, 0.2073], ["F", "8g", 0, 0.5, 0.1377]], "relaxed_in": "r²SCAN+U (U = 2.4 eV on Ni)", "starting_structure": "a calculated one from the Alexandria database"}, "ground_state": {"method": "r²SCAN+U", "program": "dft", "energy_above_hull_meV_per_atom": 0, "band_gap_eV": 5.13, "magnetic_order": "antiferromagnetic"}, "run_times": {"this_property": ["HSE06 single point with band energies (34 atoms, 20 k-points, bands at 4 k-points, spin-polarised): 39 s on 32 vCPUs (AMD EPYC)."]}}